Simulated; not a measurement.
{"formula": "MgCd7O8", "space_group": "P3m1", "property": "second-order optical susceptibility", "method": {"name": "r²SCAN perturbation theory to third order, for the electrons at low frequency with the ions held", "program": "The DFT code, with our own scripts for the figures over directions", "known_error": "The error of these figures isn't known, since our tests against measurement counted no such run."}, "notes": ["The response has local fields but no excitons, and keeps r²SCAN's own gap, which is about 0.5 eV on its k-mesh, though a mesh can miss the band edges.", "The remaining notes are on the crystal's structure and ground state.", "The gap of an oxide of Zn, Cd, In or tetravalent Sn in r²SCAN is often half the real one."], "caution": "Some of these results are doubtful; see the notes after them.", "structure": {"cell": {"a": 7.184, "c": 5.597}, "sites": [["Mg", "1a", 0, 0, 0], ["Cd", "1b", "1/3", "2/3", 0.4919], ["Cd", "3d", 0.5026, 0.4974, 0.9916], ["Cd", "3d", 0.8376, 0.1624, 0.498], ["O", "1a", 0, 0, 0.3512], ["O", "1b", "1/3", "2/3", 0.8873], ["O", "3d", 0.5019, 0.4981, 0.3877], ["O", "3d", 0.8464, 0.1536, 0.8947]], "relaxed_in": "r²SCAN", "starting_structure": "a calculated one, made by putting other elements into a structure from the Materials Project or the Crystallography Open Database and relaxing it with the learned potential PET-OMat"}, "values": {"powder_d_pm_per_V": null, "largest_d_with_pump_and_harmonic_polarised_alike_pm_per_V": null}, "ground_state": {"method": "r²SCAN", "program": "dft", "energy_above_hull_meV_per_atom": 89, "magnetic_order": "none"}, "notes_on_the_results": {"notes": ["This run failed a check, so its figures are only in these notes, as calculated, and aren't given as values. In r²SCAN the least direct gap is only 0.51 eV, under our limit of 0.7 eV, below which a response of third order depends strongly on the gap, and may not be converged.", "d = χ⁽²⁾/2 in pm/V, with x along a and z along c: d₃₃ = −62.3, d₃₁ = +53.0, d₂₂ = −0.79, and symmetry gives the rest.", "Kurtz and Perry's root mean square over orientations, as for a powder, is 50.9 pm/V. With the pump and its harmonic polarised alike, d reaches 62.3 pm/V, along c.", "The electrons' refractive index at low frequency is 2.395 for light polarised across c and 2.336 along it. Miller's ratio, the powder's d over the cube of the mean susceptibility of 4.64, is 0.508 pm/V. The run bounds its own numerical error at 0.03 pm/V in an entry of d."]}, "run_times": {"this_property": ["r²SCAN DFPT Raman tensors and χ⁽²⁾ with their ground state (16 atoms, 4×4×4 k-mesh, 288-point k-mesh for the density and further k-points of its own for the field's response): 20 min on 16 vCPUs (Intel Xeon)."]}}